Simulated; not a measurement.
{"series": "Cd on Ga's site in different crystals, at a charge of −1, as a scatterer of heat", "what_changes": "the host, in order of its own conductivity", "about": "These values are gathered from the members' own records, and the series may have further members that aren't given here. A pair of members is compared in the methods that have both. The methods disagree on it if two put it in opposite orders, each by more than any stated margin, and it's otherwise too close to tell if one is within that margin. Signs are counted likewise. A percentage is null where the mean size is within the margin. Agreement between methods doesn't show that they're right.", "quantities": [{"quantity": "the thermal resistivity that 1e20 defects per cm³ add at 300 K, in m K/kW", "methods_and_checks": ["Each value is from VASP's force constants in that method, our T-matrix for one defect, and phono3py's Boltzmann equation, with our own sum over the three lowest branches. HSE06 and PBEsol take part of their force constants from r²SCAN, so the three aren't independent. Scattering by free carriers is left out, and for dopants that give them the measured added resistivity is typically four times r²SCAN's. For other impurities r²SCAN's is typically off by a factor of 1.6, either way. Both missed our pass mark of 1.5. Defects nearly always lower the conductivity, so the tally of signs says little here."], "members": [{"member": "β-Ga2O3", "note": "It's at 4i (0.3412, 0, 0.1853).", "r²SCAN": 11.4, "HSE06": 10.7, "PBEsol": 11.9}, {"member": "GaAs", "r²SCAN": 13.0, "HSE06": 12.2, "PBEsol": 13.5}, {"member": "GaN", "r²SCAN": 4.23, "HSE06": 3.94, "PBEsol": 4.19}], "agreement": {"all methods": {"on_each_member's_sign": {"agree": 3, "disagree": 0}, "on_each_pair's_order": {"agree": 3, "disagree": 0}}, "HSE06 against r²SCAN": {"on_each_member's_sign": {"agree": 3, "disagree": 0}, "on_each_pair's_order": {"agree": 3, "disagree": 0}, "mean_difference": -0.597, "mean_absolute_difference_as_percent_of_the_mean_size": 6.3, "mean_absolute_difference_in_changes_between_members_as_percent_of_their_mean_size": 5.8}, "PBEsol against r²SCAN": {"on_each_member's_sign": {"agree": 3, "disagree": 0}, "on_each_pair's_order": {"agree": 3, "disagree": 0}, "mean_difference": 0.32, "mean_absolute_difference_as_percent_of_the_mean_size": 3.6, "mean_absolute_difference_in_changes_between_members_as_percent_of_their_mean_size": 6.2}}}, {"quantity": "the fall in the conductivity, as a mean over directions, at 300 K with 1e20 defects per cm³, in per cent", "methods_and_checks": ["Each value is from VASP's force constants in that method, our T-matrix for one defect, and phono3py's Boltzmann equation, with our own sum over the three lowest branches. HSE06 and PBEsol take part of their force constants from r²SCAN, so the three aren't independent. Scattering by free carriers is left out, and for dopants that give them the measured added resistivity is typically four times r²SCAN's. For other impurities r²SCAN's is typically off by a factor of 1.6, either way. Both missed our pass mark of 1.5. Defects nearly always lower the conductivity, so the tally of signs says little here."], "members": [{"member": "β-Ga2O3", "note": "It's at 4i (0.3412, 0, 0.1853).", "r²SCAN": 17.8, "HSE06": 14.9, "PBEsol": 17.1}, {"member": "GaAs", "r²SCAN": 35.9, "HSE06": 36.4, "PBEsol": 33.3}, {"member": "GaN", "r²SCAN": 50.0, "HSE06": 48.0, "PBEsol": 48.1}], "agreement": {"margin": 1.0, "all methods": {"on_each_member's_sign": {"agree": 3, "disagree": 0}, "on_each_pair's_order": {"agree": 3, "disagree": 0}}, "HSE06 against r²SCAN": {"on_each_member's_sign": {"agree": 3, "disagree": 0}, "on_each_pair's_order": {"agree": 3, "disagree": 0}, "mean_difference": -1.47, "mean_absolute_difference_as_percent_of_the_mean_size": 5.2, "mean_absolute_difference_in_changes_between_members_as_percent_of_their_mean_size": 10.6}, "PBEsol against r²SCAN": {"on_each_member's_sign": {"agree": 3, "disagree": 0}, "on_each_pair's_order": {"agree": 3, "disagree": 0}, "mean_difference": -1.73, "mean_absolute_difference_as_percent_of_the_mean_size": 5.0, "mean_absolute_difference_in_changes_between_members_as_percent_of_their_mean_size": 5.9}}}, {"quantity": "the guest's mean stiffness against being moved alone, as a change in per cent from that of the atom that it replaces", "methods_and_checks": ["Each value is from VASP's force constants in that method, our T-matrix for one defect, and phono3py's Boltzmann equation, with our own sum over the three lowest branches. HSE06 and PBEsol take part of their force constants from r²SCAN, so the three aren't independent. Scattering by free carriers is left out, and for dopants that give them the measured added resistivity is typically four times r²SCAN's. For other impurities r²SCAN's is typically off by a factor of 1.6, either way. Both missed our pass mark of 1.5."], "members": [{"member": "β-Ga2O3", "note": "It's at 4i (0.3412, 0, 0.1853).", "r²SCAN": -18.0, "HSE06": -16.0, "PBEsol": -17.0}, {"member": "GaAs", "r²SCAN": -23.0, "HSE06": -24.0, "PBEsol": -21.0}, {"member": "GaN", "r²SCAN": -33.0, "HSE06": -31.0, "PBEsol": -31.0}], "agreement": {"margin": 2.0, "all methods": {"on_each_member's_sign": {"agree": 3, "disagree": 0}, "on_each_pair's_order": {"agree": 3, "disagree": 0}}, "HSE06 against r²SCAN": {"on_each_member's_sign": {"agree": 3, "disagree": 0}, "on_each_pair's_order": {"agree": 3, "disagree": 0}, "mean_difference": 1.0, "mean_absolute_difference_as_percent_of_the_mean_size": 6.8, "mean_absolute_difference_in_changes_between_members_as_percent_of_their_mean_size": 20.0}, "PBEsol against r²SCAN": {"on_each_member's_sign": {"agree": 3, "disagree": 0}, "on_each_pair's_order": {"agree": 3, "disagree": 0}, "mean_difference": 1.67, "mean_absolute_difference_as_percent_of_the_mean_size": 6.8, "mean_absolute_difference_in_changes_between_members_as_percent_of_their_mean_size": 6.7}}}]}